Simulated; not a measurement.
{"formula": "KTbS2", "space_group": "R-3m", "property": "point defect", "of": {"defect": "interstitial H"}, "method": {"name": "r²SCAN+rVV10 supercell at one k-point, searched from several starting structures in PBEsol, corrected for its size, and set against HSE06's band edges", "program": "VASP 6.6.1, with our DFT code for the band edges and the permittivity, and pydefect 0.10.1 for the correction", "known_error": "Hydrogen's levels were 0.07 eV from measured ones on average in eight semiconductors, though in wide gaps it came out deep where a shallow state is also seen; formation energies were 0.5 eV off for Schottky and Frenkel pairs, nearly all in halides, and a like calculation of neutral oxygen vacancies was 0.8 eV off."}, "notes": ["Charges from +1 to −1 were calculated, in a supercell of 48 atoms whose images lie 11.1 Å apart. There, at one mean-value k-point, away from Γ, VASP relaxed ten defect structures with PBEsol, and then, with r²SCAN+rVV10, the best at each charge that the defect held. A relaxation stops, often at its first step in the second functional, once it is predicted to gain under 4 meV more in the first or 8 meV in the second, and that gain is counted. One that runs out of steps may have up to 50 meV left. The size correction (after Kumagai and Oba) uses a static permittivity of 7.0 to 13.4 by axis.", "H₂ is taken as no richer than at 1000 K and 1 bar, and all else is at 0 K. Steam and hydrogen's other gaseous compounds are counted only as solids at 0 K, so in a crystal that hydrogen reduces easily the true formation energy is higher.", "Only its likeliest places were calculated, so a lower one may have been missed. Only the nearest neighbours are listed, so longer bonds may be left out. HSE06 often makes so wide a gap too narrow, by a few tenths of an eV or, in the widest, by over 2 eV, so levels may lie further from one edge or both than is given, and one just inside the true gap may be missed. The edges' error also passes into the formation energies of charged states, and of those with a shallow or localised carrier.", "The remaining notes are on the crystal's structure and ground state.", "Tb is calculated as trivalent, with its 4f electrons held in the core, so their moment and levels are left out. Its PAW file is pslibrary's, regenerated with an added f projector that was set by agreement with VASP.", "The gap in r²SCAN+rVV10 is usually too narrow, but the 4f levels that are left out, above all Pr's and Tb's, can really lie inside a wide gap, and make the real one narrower still."], "structure": {"cell": {"a": 4.037, "c": 21.801}, "sites": [["K", "3a", 0, 0, 0], ["Tb", "3b", 0, 0, 0.5], ["S", "6c", 0, 0, 0.2351]], "relaxed_in": "r²SCAN+rVV10", "starting_structure": "a measured one from the Crystallography Open Database"}, "values": {"host_band_gap_eV": 3.2, "stable_charges": [1, -1], "transition_levels": [{"charges": "+1/-1", "above_valence_band_eV": 2.03, "below_conduction_band_eV": 1.17}], "formation_energy_with_fermi_level_at_valence_band_top_eV": {"+1": 0.08, "-1": 4.14}, "formation_energy_with_fermi_level_in_mid_gap_eV": 1.68, "growth_for_these_energies": {"favours_the_defect": "most", "chemical_potentials_from_elements_at_0_K_eV": {"H": -0.71}, "in_equilibrium_with": ["H₂ gas at 1000 K and 1 bar"]}}, "ground_state": {"method": "r²SCAN+rVV10", "program": "our DFT code", "energy_above_hull_meV_per_atom": 0, "magnetic_order_without_4f_moments": "none"}, "notes_on_the_results": {"notes": ["Aligned by the mean electrostatic potential, HSE06's valence-band top lies 0.36 eV below r²SCAN+rVV10's, and its conduction-band bottom 0.22 eV above r²SCAN+rVV10's, whose gap is 2.62 eV with the supercell's settings. The 4f electrons of Tb are held in the core, so any band edge, level or trapping that they would bring is left out. Unless it is said below, a deep level stays put while those edges move, so its depth changes by that edge's shift.", "The level (+1/−1) takes more than one electron at once (negative U), and there the charge 0 lies 0.28 eV higher with its electron self-trapped (and its self-interaction taken out).", "At a charge of +1, it has 1 S at 1.38 Å. At a charge of −1, it has 3 Tb at 2.23 Å and 4 S at 2.51 to 2.63 Å.", "The following capture's numbers are only for information, and aren't settled, since one of its two states is never stable. At a charge of 0 the defect can capture a hole from the valence-band top, which frees 2.31 eV. The atoms then move, by 3.9 amu^½ Å in mass-weighted distance, and give 1.51 eV to phonons, so the emission peaks at 0.80 eV. Of that relaxation, 0.22 eV is the correction for the cell's size, mostly for the ions' polarisation beyond it. The motion and its forces are only those within the cell. By the forces that set off that motion, the phonons' mean energy is 87 meV, and so the Huang–Rhys factor is 17. That makes the band 0.86 eV wide at half its height in the cold, and 0.89 eV at 300 K. The two states' parabolas cross 0.10 eV up, which is the classical barrier to capture without light. Any error in HSE06's gap passes into these energies. This capture is at the level (+1/0), 2.31 eV above the valence-band top and 0.88 eV below the conduction-band bottom. That isn't among the levels above, since the state at a charge of 0 misses being stable by 0.28 eV where it comes nearest. In that state the electron traps itself. 27% of its orbital is on one S, with 19% on one H, 17% in all on two Tb and 8% on another S nearby. The first S's bond to H, of 1.38 Å, lengthens by 0.37 Å, its 3 bonds to Tb, of 2.96 to 3.02 Å, shorten by between 0.09 and 0.23 Å, and its 3 bonds to K, of 3.19 Å, shorten by between 0.00 and 0.07 Å.", "With the Fermi level at the valence-band top, the formation energy is 2.40 eV at a charge of 0. By these runs that charge is never stable."]}, "run_times": {"this_property": ["Our DFT code, r²SCAN single point, 2 runs (4 atoms): 6 s (108 k-points) and 8 s (400 k-points) on 4 vCPUs (AMD EPYC).", "Our DFT code, r²SCAN single point with band energies, 3 runs (4 atoms): from 5 s (108 k-points, bands at 8 k-points) to 7 s (196 k-points, bands at 4 k-points) on 4 vCPUs (AMD EPYC), summing to 19 s.", "Our DFT code, HSE06 single point (4 atoms, 108 k-points): 12 s on 16 vCPUs (AMD EPYC).", "Our DFT code, r²SCAN DFPT Γ-point phonons, permittivity and Born charges with their ground state (4 atoms, 108 k-points, 256-point k-mesh for the field's response in a reduced basis, 400-point k-mesh for the sum of the electric susceptibility): 2.7 min on 4 vCPUs (AMD EPYC).", "pydefect, finite-size charge corrections, 18 runs: 2 to 3 s each on 4 vCPUs (AMD EPYC), summing to 44 s.", "Its runs, timed or not, include those on the perfect crystal, and any on an element, but not those behind its hull of competing phases."]}}